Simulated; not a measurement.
{"material": "amorphous SiO₂/largely crystalline HfO₂ with an oxide layer of 75% Sn and 25% Al", "family": "dipole layers between amorphous silica and largely crystalline hafnia", "design": {"dopant": "Sn", "codopant": "Al", "share": 25}, "added_cations_1e14_per_cm2": {"Al": 1.81, "Sn": 5.44}, "method": "Learned potentials made this structure. NEP89 quenched the two films, and PET-MAD relaxed them, and then, with every mass set to 25 u, melted the middle of the stack at 5000 K, held it at 3200 K for 4.5 ps, cooled it to 1400 K in 9 ps and then to 100 K, and relaxed it. r²SCAN at 500 eV (PAW, Γ point, dipole correction) then relaxed it for up to 12 steps, towards 0.12 eV/Å. Atoms tagged 0 stayed where the potentials put them, and those tagged 2 moved as one body. The undoped stacks' and crystalline oxides' values were calculated beforehand in the DFT code, with the same PAW files. A threshold shift is the vacuum step of a blank, which is the same stack with a layer of HfO₂, less this stack's.", "check_against_measurements": "This method missed its check: for six elements, differences between mean shifts were 0.32 V off, where 0.25 was allowed and predicting no change gives 0.44. That supports a large change's direction, and not its size. The other quantities are unchecked. Measured with Al alone, in other stacks: +40 mV for each 10¹⁴/cm² (Suarez-Segovia et al., IEEE Electron Device Letters), and +0.12 V for 0.56 nm of its oxide (Zheng et al., IEEE Transactions on Electron Devices, 2022). No measured shift was compared for Sn.", "limits": "There is no silicon channel, gate metal or fixed charge, and the layer was put at the interface by hand. The potentials have no explicit long-range electrostatics. PET-MAD's energies favour large dipoles more than r²SCAN's do, so it probably exaggerates differences between layers. The slab's free faces can set its gap. The melt's height is fixed by an assumed volume for each oxide, which the added thickness mostly repeats.", "note": "This is one small glass. Its step scatters from glass to glass by 0.6 to 1.2 V, depending on the layer, so only the mean of many is a prediction. A state's shares are as the DFT code divides it among the atoms, and another division would give other shares.", "zero_of_the_shifts": "The blank only adds HfO₂ to HfO₂, which should shift nothing, yet its vacuum step lies 0.26 ± 0.05 V from that of the stack with no layer, for an unknown cause. So the zero of these shifts is unsure by about that much, and those from the blank were mostly more negative than the measured ones.", "threshold_shift_of_all_cells_V": {"mean": 0.015, "standard_error": 0.067, "cells": 117, "mean_from_the_stack_with_no_layer": 0.282}, "left_out_of_the_mean_because": "the gap was under 0.2 eV", "r2SCAN": {"vacuum_step_hafnia_less_silica_eV": -1.532, "slab_gap_eV": 0.021, "highest_filled_state_shares": {"O": 0.96, "Si": 0.0, "Hf": 0.03, "Sn": 0.01, "Al": 0.0}, "lowest_empty_state_shares": {"O": 0.97, "Si": 0.0, "Hf": 0.02, "Sn": 0.01, "Al": 0.0}, "threshold_shift_V": -0.309, "largest_force_left_eV_per_angstrom": 0.936, "dopants": {"Al": {"effective_coordination_number": 4.25, "oxygen_bond_angstrom": 1.8, "share_of_its_oxygens_on_Si": 0.33, "share_of_its_oxygens_on_Hf": 0.67}, "Sn": {"effective_coordination_number": 4.59, "oxygen_bond_angstrom": 2.024, "share_of_its_oxygens_on_Si": 0.39, "share_of_its_oxygens_on_Hf": 0.61}}, "Si_O_Si_bridges": 38, "oxygens_on_one_Si": 20, "O_O_bonds": 0}, "structure_from_the_learned_potentials": {"cell_angstrom": [10.5, 10.5, 29.0], "elements": "O Si O Si O O Si Si O Si O Si O O O O Si O O O O Si Si O O O Si O O O O O Si O O O O Si O O O O Si O O Si Si Si O O O Si O O Si O O O O O O Si Si O O O O O Si Si Si Si O Hf O O Hf O O O Hf Hf O O O Hf O Hf O Hf O O Hf O O O O Hf O O O O O Hf Hf O O Hf Hf O O Hf Hf O Hf O O Hf O O O O O O O O Hf O Hf O Hf O O O O O O Hf O O O Hf Hf Hf Sn Al Sn O O O O O Sn O O O O Sn O Al O Sn O O O O Sn", "tags": "00111000011111000101011110011001010101110110101111110011011000000000001111222222211212111121222212111111212122222222212111122221112212121111211111111111111111111111111", "positions_angstrom": [[10.264, 2.8, 5.32], [2.263, 7.018, 6.864], [4.917, 5.438, 11.982], [10.031, 9.03, 14.211], [4.035, 8.1, 10.44], [3.798, 2.827, 8.109], [10.419, 5.594, 7.359], [8.931, 3.667, 5.828], [3.517, 6.931, 5.861], [3.453, 4.821, 11.571], [4.222, 1.042, 9.896], [3.458, 2.449, 9.664], [7.899, 4.567, 16.5], [6.027, 9.918, 10.859], [2.628, 7.058, 8.444], [5.298, 7.05, 7.685], [6.586, 6.3, 8.277], [7.611, 7.931, 16.59], [7.691, 7.498, 8.342], [9.257, 6.717, 10.504], [1.378, 5.684, 6.681], [8.536, 4.576, 14.975], [2.282, 9.951, 13.438], [9.075, 2.592, 9.842], [0.343, 0.354, 10.836], [4.754, 1.205, 6.167], [3.985, 2.627, 6.504], [6.758, 1.601, 9.604], [7.831, 1.438, 12.029], [5.816, 10.239, 8.138], [1.142, 0.468, 5.95], [6.323, 8.344, 13.348], [9.658, 3.0, 8.39], [9.251, 10.429, 14.309], [2.437, 2.69, 5.956], [2.531, 7.26, 15.977], [10.167, 6.987, 8.136], [6.388, 5.203, 11.252], [3.984, 3.726, 10.483], [1.955, 2.256, 10.268], [7.506, 3.908, 5.042], [1.349, 8.331, 10.415], [5.697, 0.396, 9.631], [3.308, 9.922, 7.26], [8.121, 3.182, 14.312], [5.055, 7.336, 6.097], [0.445, 9.616, 9.814], [9.083, 7.574, 9.181], [6.252, 5.751, 9.733], [6.948, 3.695, 11.158], [9.431, 9.114, 9.544], [3.315, 5.872, 16.103], [1.452, 8.335, 6.356], [1.031, 9.946, 8.356], [2.674, 7.39, 10.016], [2.466, 0.563, 12.254], [5.306, 8.948, 5.874], [2.544, 5.99, 10.83], [7.41, 6.066, 12.08], [5.923, 6.235, 5.232], [10.247, 4.506, 8.542], [1.723, 9.815, 6.934], [6.281, 4.722, 5.803], [6.855, 5.044, 7.292], [4.933, 3.802, 5.875], [8.547, 2.899, 7.211], [9.44, 5.187, 6.138], [0.447, 2.175, 7.804], [0.943, 2.064, 6.235], [4.836, 10.209, 6.832], [1.308, 1.479, 11.566], [7.688, 2.331, 10.704], [2.363, 3.19, 18.472], [0.86, 7.518, 17.103], [0.687, 6.324, 23.895], [0.682, 8.765, 23.956], [9.437, 2.377, 23.533], [2.433, 6.373, 21.936], [4.183, 6.322, 23.893], [2.434, 1.125, 21.952], [2.433, 7.619, 23.525], [4.344, 3.572, 18.281], [0.602, 2.37, 12.737], [9.433, 9.098, 22.143], [6.148, 2.273, 17.943], [5.936, 2.377, 23.534], [4.305, 10.247, 20.165], [6.063, 1.07, 19.801], [0.878, 9.113, 13.257], [2.648, 6.28, 19.655], [5.931, 6.377, 21.935], [2.625, 4.658, 15.321], [0.686, 4.96, 22.418], [2.434, 3.843, 22.136], [7.685, 8.766, 23.958], [0.684, 3.522, 23.952], [9.327, 2.403, 17.794], [9.434, 7.621, 23.526], [9.33, 4.764, 18.665], [4.18, 7.549, 20.158], [0.784, 5.621, 20.274], [6.128, 4.945, 18.236], [7.699, 2.381, 19.966], [9.325, 6.326, 19.844], [4.184, 10.212, 22.434], [0.838, 5.594, 17.405], [9.437, 6.373, 21.939], [7.866, 1.276, 14.008], [7.685, 10.213, 22.436], [5.936, 3.848, 22.139], [7.686, 1.08, 23.911], [2.435, 2.375, 23.534], [0.684, 10.212, 22.435], [9.438, 3.843, 22.134], [7.688, 4.96, 22.415], [0.688, 1.078, 23.911], [4.182, 8.764, 23.954], [9.441, 1.114, 19.689], [4.186, 1.078, 23.91], [1.1, 2.583, 16.018], [4.204, 4.991, 20.202], [9.83, 7.719, 18.508], [1.96, 0.466, 18.209], [5.935, 9.102, 22.146], [7.688, 3.522, 23.949], [5.935, 1.129, 21.952], [5.934, 7.62, 23.525], [7.7, 10.38, 20.362], [6.539, 6.289, 16.557], [5.454, 7.488, 18.014], [4.184, 4.959, 22.417], [2.433, 9.098, 22.143], [7.578, 5.234, 20.386], [9.435, 1.124, 21.953], [7.557, 7.614, 19.663], [7.682, 6.325, 23.889], [0.431, 2.604, 19.775], [2.166, 1.536, 19.852], [6.437, 0.894, 15.258], [2.524, 4.227, 12.707], [4.184, 3.52, 23.95], [0.454, 3.652, 17.894], [4.156, 9.003, 18.543], [5.88, 6.419, 19.8], [4.993, 8.739, 12.033], [5.527, 0.922, 16.741], [2.537, 1.135, 16.47], [9.244, 10.394, 18.158], [6.206, 10.208, 18.174], [3.468, 5.463, 17.755], [2.297, 7.997, 18.547], [3.521, 8.948, 13.282], [0.01, 6.642, 12.062], [4.283, 2.252, 19.797], [4.87, 6.003, 15.607], [9.165, 7.937, 13.295], [0.671, 0.125, 20.405], [7.755, 3.568, 18.329], [2.131, 0.223, 14.818], [7.564, 7.167, 13.369], [7.682, 5.966, 14.659], [1.301, 3.665, 14.233], [10.394, 8.425, 15.638], [4.104, 10.268, 16.877], [10.129, 4.761, 14.676], [4.159, 2.303, 16.612], [7.978, 8.959, 18.23]]}, "structure_after_r2SCAN": {"cell_angstrom": [10.5, 10.5, 29.0], "elements": "O Si O Si O O Si Si O Si O Si O O O O Si O O O O Si Si O O O Si O O O O O Si O O O O Si O O O O Si O O Si Si Si O O O Si O O Si O O O O O O Si Si O O O O O Si Si Si Si O Hf O O Hf O O O Hf Hf O O O Hf O Hf O Hf O O Hf O O O O Hf O O O O O Hf Hf O O Hf Hf O O Hf Hf O Hf O O Hf O O O O O O O O Hf O Hf O Hf O O O O O O Hf O O O Hf Hf Hf Sn Al Sn O O O O O Sn O O O O Sn O Al O Sn O O O O Sn", "tags": "00111000011111000101011110011001010101110110101111110011011000000000001111222222211212111121222212111111212122222222212111122221112212121111211111111111111111111111111", "positions_angstrom": [[10.264, 2.8, 5.32], [2.263, 7.018, 6.864], [5.12, 5.416, 11.962], [10.514, 8.576, 13.948], [4.113, 8.188, 10.367], [3.798, 2.827, 8.109], [10.419, 5.594, 7.359], [8.931, 3.667, 5.828], [3.517, 6.931, 5.861], [3.617, 4.889, 11.543], [4.612, 1.212, 10.011], [3.665, 2.463, 9.682], [8.303, 4.171, 16.296], [6.26, 9.803, 10.799], [2.628, 7.058, 8.444], [5.298, 7.05, 7.685], [6.586, 6.3, 8.277], [8.064, 7.71, 16.578], [7.691, 7.498, 8.342], [9.143, 6.659, 10.445], [1.378, 5.684, 6.681], [9.167, 4.317, 14.923], [2.72, 9.607, 13.377], [9.21, 2.67, 9.897], [0.512, 0.253, 10.904], [4.754, 1.205, 6.167], [3.985, 2.627, 6.504], [7.168, 1.316, 9.484], [8.08, 1.361, 11.965], [5.816, 10.239, 8.138], [1.142, 0.468, 5.95], [6.795, 7.912, 12.968], [9.658, 3.0, 8.39], [9.814, 10.026, 13.971], [2.437, 2.69, 5.956], [2.994, 6.824, 15.586], [10.167, 6.987, 8.136], [6.537, 4.968, 11.191], [4.024, 3.879, 10.357], [2.226, 2.076, 10.339], [7.506, 3.908, 5.042], [1.38, 8.271, 10.371], [5.923, 0.334, 9.621], [3.308, 9.922, 7.26], [8.98, 3.006, 14.05], [5.055, 7.336, 6.097], [0.495, 9.558, 9.817], [9.072, 7.583, 9.158], [6.404, 5.775, 9.789], [6.786, 3.403, 10.901], [9.466, 9.09, 9.592], [3.96, 5.552, 15.786], [1.452, 8.335, 6.356], [1.031, 9.946, 8.356], [2.752, 7.444, 9.994], [2.772, 0.259, 12.22], [5.306, 8.948, 5.874], [2.684, 6.099, 10.924], [7.766, 5.377, 12.128], [5.923, 6.235, 5.232], [10.247, 4.506, 8.542], [1.723, 9.815, 6.934], [6.281, 4.722, 5.803], [6.855, 5.044, 7.292], [4.933, 3.802, 5.875], [8.547, 2.899, 7.211], [9.44, 5.187, 6.138], [0.447, 2.175, 7.804], [0.943, 2.064, 6.235], [4.836, 10.209, 6.832], [1.629, 1.23, 11.594], [7.828, 2.202, 10.624], [3.074, 2.95, 18.278], [1.452, 7.222, 16.838], [1.365, 5.941, 23.596], [1.36, 8.382, 23.658], [10.114, 1.994, 23.235], [3.11, 5.99, 21.637], [4.86, 5.94, 23.594], [3.111, 0.742, 21.653], [3.11, 7.236, 23.226], [5.041, 3.315, 18.078], [1.036, 2.108, 12.847], [10.111, 8.715, 21.844], [6.812, 2.099, 17.793], [6.613, 1.994, 23.235], [4.962, 9.96, 19.912], [6.727, 0.818, 19.565], [1.443, 8.629, 13.157], [3.19, 5.906, 19.228], [6.608, 5.994, 21.636], [3.344, 4.197, 15.187], [1.364, 4.577, 22.119], [3.111, 3.46, 21.838], [8.362, 8.383, 23.659], [1.362, 3.139, 23.654], [9.946, 2.16, 17.667], [10.111, 7.238, 23.228], [10.008, 4.604, 18.148], [4.78, 7.258, 19.694], [1.402, 5.19, 20.036], [6.741, 4.754, 18.021], [8.392, 2.035, 19.79], [10.013, 5.998, 19.558], [4.862, 9.829, 22.135], [1.8, 5.398, 17.602], [10.114, 5.99, 21.64], [8.617, 1.076, 13.801], [8.363, 9.83, 22.138], [6.613, 3.465, 21.84], [8.363, 0.697, 23.612], [3.112, 1.992, 23.236], [1.362, 9.829, 22.136], [10.115, 3.46, 21.836], [8.365, 4.577, 22.117], [1.365, 0.695, 23.612], [4.86, 8.381, 23.656], [10.146, 0.839, 19.447], [4.863, 0.695, 23.611], [1.774, 2.25, 15.944], [4.824, 4.708, 19.888], [10.456, 7.476, 18.299], [3.037, 0.059, 18.035], [6.613, 8.719, 21.848], [8.365, 3.139, 23.65], [6.612, 0.746, 21.653], [6.611, 7.237, 23.226], [8.408, 9.978, 20.013], [7.098, 5.969, 16.308], [6.073, 7.32, 17.71], [4.861, 4.576, 22.119], [3.111, 8.715, 21.844], [8.298, 4.793, 20.018], [10.112, 0.741, 21.654], [8.198, 7.251, 19.458], [8.36, 5.942, 23.59], [1.147, 2.281, 19.489], [2.921, 1.249, 19.633], [7.25, 0.778, 15.104], [2.706, 4.229, 12.664], [4.861, 3.138, 23.652], [1.152, 3.369, 17.687], [4.627, 8.892, 18.248], [6.487, 6.163, 19.553], [5.338, 8.49, 11.87], [6.26, 0.678, 16.514], [3.283, 0.822, 16.207], [10.005, 10.119, 17.864], [6.89, 10.04, 17.926], [4.25, 5.238, 17.426], [2.883, 7.766, 18.203], [4.099, 8.812, 13.312], [0.054, 5.999, 11.626], [4.974, 1.978, 19.599], [5.486, 5.795, 15.254], [9.653, 7.503, 13.014], [1.37, -0.185, 20.08], [8.397, 3.368, 18.238], [2.452, -0.22, 14.818], [8.03, 6.759, 13.119], [8.384, 5.764, 14.587], [1.803, 3.442, 14.195], [10.752, 7.954, 15.419], [4.882, 9.953, 16.448], [10.796, 4.488, 15.052], [4.866, 2.008, 16.407], [8.625, 8.772, 18.198]]}, "run_times": ["melt and quench of 2 cells with the learned potential PET-MAD, 64 runs (167 atoms): 3,048 to 6,376 s each on 4 vCPUs (AMD EPYC, Intel Xeon).", "r²SCAN relaxation, 128 runs (167 atoms): 121 to 1,069 s each on 16 vCPUs (AMD EPYC, Intel Xeon).", "HSE06 single point, 2 runs (167 atoms): 649 to 962 s each on 16 vCPUs (Intel Xeon)."]}